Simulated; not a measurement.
{"material": "amorphous SiO₂/largely crystalline HfO₂ with an oxide layer of 50% La and 50% Pa", "family": "dipole layers between amorphous silica and largely crystalline hafnia", "design": {"dopant": "La", "codopant": "Pa", "share": 50}, "added_cations_1e14_per_cm2": {"La": 3.63, "Pa": 3.63}, "method": "Learned potentials made this structure. NEP89 quenched the two films, and PET-MAD relaxed them, and then, with every mass set to 25 u, melted the middle of the stack at 5000 K, held it at 3200 K for 4.5 ps, cooled it to 1400 K in 9 ps and then to 100 K, and relaxed it. r²SCAN at 500 eV (PAW, Γ point, dipole correction) then relaxed it for up to 12 steps, towards 0.12 eV/Å. Atoms tagged 0 stayed where the potentials put them, and those tagged 2 moved as one body. The undoped stacks' and crystalline oxides' values were calculated beforehand in the DFT code, with the same PAW files. A threshold shift is the vacuum step of a blank, which is the same stack with a layer of HfO₂, less this stack's.", "check_against_measurements": "This method missed its check: for six elements, differences between mean shifts were 0.32 V off, where 0.25 was allowed and predicting no change gives 0.44. That supports a large change's direction, and not its size. The other quantities are unchecked. No measured shift was compared for Pa.", "limits": "There is no silicon channel, gate metal or fixed charge, and the layer was put at the interface by hand. The potentials have no explicit long-range electrostatics. PET-MAD's energies favour large dipoles more than r²SCAN's do, so it probably exaggerates differences between layers. The slab's free faces can set its gap. The melt's height is fixed by an assumed volume for each oxide, which the added thickness mostly repeats.", "note": "This is one small glass. Its step scatters from glass to glass by 0.6 to 1.2 V, depending on the layer, so only the mean of many is a prediction. A state's shares are as the DFT code divides it among the atoms, and another division would give other shares.", "zero_of_the_shifts": "The blank only adds HfO₂ to HfO₂, which should shift nothing, yet its vacuum step lies 0.26 ± 0.05 V from that of the stack with no layer, for an unknown cause. So the zero of these shifts is unsure by about that much, and those from the blank were mostly more negative than the measured ones.", "threshold_shift_of_all_cells_V": {"mean": -0.387, "standard_error": 0.07, "cells": 128, "mean_from_the_stack_with_no_layer": -0.122}, "r2SCAN": {"vacuum_step_hafnia_less_silica_eV": 0.022, "slab_gap_eV": 2.235, "highest_filled_state_shares": {"Si": 0.0, "O": 0.96, "Hf": 0.04, "Pa": 0.0, "La": 0.0}, "lowest_empty_state_shares": {"Si": 0.0, "O": 0.13, "Hf": 0.01, "Pa": 0.85, "La": 0.0}, "threshold_shift_V": -1.566, "largest_force_left_eV_per_angstrom": 0.192, "dopants": {"La": {"effective_coordination_number": 5.06, "oxygen_bond_angstrom": 2.423, "share_of_its_oxygens_on_Si": 0.33, "share_of_its_oxygens_on_Hf": 0.56}, "Pa": {"effective_coordination_number": 5.49, "oxygen_bond_angstrom": 2.176, "share_of_its_oxygens_on_Si": 0.24, "share_of_its_oxygens_on_Hf": 0.71}}, "Si_O_Si_bridges": 43, "oxygens_on_one_Si": 10, "O_O_bonds": 0}, "structure_from_the_learned_potentials": {"cell_angstrom": [10.5, 10.5, 29.0], "elements": "Si O Si Si Si O O O O Si O O Si O O O O O Si O O Si O O Si Si O Si O Si O O O O Si O O Si O Si O O O Si Si O Si Si Si O Si O O O Si O O O O O O O O Si O O O O O Si O O Hf O Hf O O O O O O Hf O O O Hf Hf O Hf O O Hf Hf Hf O O Hf O Hf O O Hf Hf Hf O Hf O O O Hf O O Hf Hf Hf O O O O O O Hf O O Hf O O O O O O O O O O Hf O O Hf Hf O O O O O O O Pa O O La La O O O O O Pa Pa O O La O O Pa La O O", "tags": "000010011100010000011100110110011101101110000110110000111001101111001000221212122212212122222111211121122122221122122121122111222221111112111111111111111111111111111111", "positions_angstrom": [[8.664, 9.329, 6.015], [10.185, 8.838, 5.954], [7.684, 6.596, 5.868], [7.259, 2.282, 8.294], [7.464, 9.406, 12.871], [2.057, 10.131, 5.936], [5.978, 1.662, 7.5], [2.159, 6.002, 11.006], [3.52, 9.535, 12.103], [2.728, 2.331, 8.899], [9.453, 3.037, 5.022], [3.985, 9.291, 7.412], [4.941, 5.082, 6.042], [9.88, 10.121, 9.478], [10.035, 4.465, 7.27], [1.264, 8.725, 8.0], [8.048, 9.364, 7.535], [1.68, 3.224, 8.068], [7.469, 8.053, 8.335], [5.09, 1.22, 11.603], [3.763, 7.402, 9.647], [1.982, 9.908, 11.908], [6.226, 5.941, 5.525], [8.746, 0.332, 5.405], [5.175, 4.297, 8.928], [3.776, 6.271, 10.847], [8.416, 2.32, 7.179], [8.367, 10.214, 10.07], [4.14, 3.091, 9.049], [5.539, 1.998, 5.955], [4.389, 0.881, 5.684], [10.151, 6.122, 11.9], [0.216, 7.619, 9.962], [7.703, 1.118, 9.445], [3.386, 0.126, 6.726], [2.116, 2.048, 10.346], [0.299, 4.958, 9.629], [2.026, 5.938, 5.889], [8.351, 10.221, 11.722], [4.878, 10.14, 11.409], [6.705, 3.658, 8.99], [6.88, 1.986, 5.032], [7.811, 8.13, 5.267], [4.512, 8.522, 8.713], [0.859, 4.606, 8.184], [0.201, 2.909, 12.08], [1.677, 2.368, 11.885], [1.22, 8.806, 6.378], [0.591, 6.196, 10.604], [4.87, 5.151, 10.267], [9.922, 4.499, 5.642], [8.8, 5.603, 5.246], [1.813, 5.718, 7.49], [5.887, 7.891, 8.194], [7.487, 6.316, 13.695], [2.84, 3.32, 12.533], [5.992, 9.292, 12.251], [4.932, 5.23, 7.645], [3.539, 5.602, 5.423], [1.752, 9.798, 10.313], [1.696, 0.862, 12.614], [0.9, 5.006, 5.125], [4.866, 9.693, 9.828], [0.624, 9.083, 9.428], [7.767, 8.661, 9.816], [7.996, 7.815, 13.099], [4.967, 3.49, 5.731], [1.839, 7.519, 5.636], [7.535, 10.054, 14.356], [8.409, 1.913, 5.608], [7.998, 6.759, 7.483], [3.024, 1.074, 7.969], [6.573, 5.402, 22.453], [7.685, 3.652, 22.162], [4.258, 8.659, 17.942], [10.406, 0.15, 21.965], [8.631, 10.198, 18.724], [8.016, 1.903, 23.976], [3.521, 1.526, 16.985], [5.207, 1.899, 23.928], [10.405, 3.645, 21.96], [3.909, 0.149, 23.551], [2.761, 9.361, 16.521], [2.437, 0.148, 22.159], [7.687, 0.154, 22.163], [10.356, 0.261, 19.709], [1.322, 1.899, 22.442], [7.373, 4.965, 17.668], [1.323, 8.899, 22.444], [2.765, 8.9, 23.974], [2.764, 1.902, 23.968], [9.161, 3.649, 23.549], [1.323, 5.398, 22.443], [9.149, 5.599, 16.927], [9.112, 7.028, 19.301], [6.105, 9.782, 17.258], [6.574, 8.903, 22.451], [6.894, 2.53, 13.911], [0.639, 7.16, 19.456], [6.543, 1.918, 17.677], [5.157, 0.152, 21.968], [2.929, 1.286, 18.946], [0.418, 3.615, 19.839], [9.16, 0.152, 23.551], [8.018, 5.4, 23.978], [3.257, 3.62, 16.928], [10.459, 1.9, 23.921], [5.208, 5.401, 23.927], [2.436, 7.149, 22.16], [6.571, 1.902, 22.452], [6.626, 1.837, 20.241], [4.325, 10.354, 19.138], [3.91, 7.148, 23.552], [3.907, 3.649, 23.551], [6.608, 0.161, 19.048], [10.404, 7.148, 21.961], [5.207, 8.899, 23.924], [4.078, 2.959, 19.05], [2.764, 5.399, 23.973], [0.318, 6.806, 17.424], [6.219, 6.314, 14.672], [9.163, 7.15, 23.552], [8.017, 8.906, 23.978], [7.864, 7.261, 16.744], [10.437, 2.516, 17.087], [9.951, 4.453, 18.355], [5.156, 7.15, 21.968], [10.459, 5.397, 23.918], [5.156, 3.65, 21.969], [2.436, 3.651, 22.156], [10.459, 8.895, 23.92], [6.631, 5.317, 20.316], [0.823, 8.998, 20.222], [3.752, 0.637, 14.518], [4.14, 3.667, 14.976], [2.038, 7.368, 16.428], [1.21, 5.427, 20.29], [7.685, 7.153, 22.168], [5.971, 6.308, 16.668], [7.249, 7.142, 19.789], [9.41, 3.761, 15.943], [6.743, 9.003, 20.295], [5.706, 7.307, 18.489], [8.872, 5.998, 14.632], [7.412, 5.09, 12.66], [2.39, 5.329, 16.24], [10.25, 0.806, 15.981], [0.107, 7.251, 13.649], [4.239, 7.318, 16.38], [0.808, 5.079, 13.926], [9.162, 3.628, 13.553], [5.81, 1.176, 15.44], [1.182, 0.458, 18.2], [1.377, 1.784, 20.372], [4.943, 4.657, 17.363], [0.923, 8.916, 12.614], [4.196, 6.136, 12.403], [6.16, 3.56, 18.991], [2.874, 5.085, 13.974], [1.658, 3.158, 18.23], [2.545, 7.624, 18.484], [5.494, 3.311, 12.405], [1.571, 2.658, 15.726], [9.682, 2.106, 19.007], [2.01, 0.569, 15.419], [8.689, 9.385, 16.403], [2.237, 7.169, 14.332], [0.237, 8.378, 15.427]]}, "structure_after_r2SCAN": {"cell_angstrom": [10.5, 10.5, 29.0], "elements": "Si O Si Si Si O O O O Si O O Si O O O O O Si O O Si O O Si Si O Si O Si O O O O Si O O Si O Si O O O Si Si O Si Si Si O Si O O O Si O O O O O O O O Si O O O O O Si O O Hf O Hf O O O O O O Hf O O O Hf Hf O Hf O O Hf Hf Hf O O Hf O Hf O O Hf Hf Hf O Hf O O O Hf O O Hf Hf Hf O O O O O O Hf O O Hf O O O O O O O O O O Hf O O Hf Hf O O O O O O O Pa O O La La O O O O O Pa Pa O O La O O Pa La O O", "tags": "000010011100010000011100110110011101101110000110110000111001101111001000221212122212212122222111211121122122221122122121122111222221111112111111111111111111111111111111", "positions_angstrom": [[8.664, 9.329, 6.015], [10.185, 8.838, 5.954], [7.684, 6.596, 5.868], [7.259, 2.282, 8.294], [7.604, 9.561, 12.828], [2.057, 10.131, 5.936], [5.978, 1.662, 7.5], [2.216, 5.971, 11.032], [3.608, 9.672, 12.095], [2.751, 2.347, 8.882], [9.453, 3.037, 5.022], [3.985, 9.291, 7.412], [4.941, 5.082, 6.042], [9.933, 10.135, 9.434], [10.035, 4.465, 7.27], [1.264, 8.725, 8.0], [8.048, 9.364, 7.535], [1.68, 3.224, 8.068], [7.469, 8.053, 8.335], [5.211, 1.301, 11.454], [3.751, 7.4, 9.626], [2.08, 10.047, 11.83], [6.226, 5.941, 5.525], [8.746, 0.332, 5.405], [5.196, 4.301, 8.924], [3.821, 6.287, 10.834], [8.416, 2.32, 7.179], [8.42, 10.236, 10.015], [4.16, 3.101, 8.993], [5.539, 1.998, 5.955], [4.389, 0.881, 5.684], [10.213, 6.168, 11.929], [0.355, 7.677, 10.032], [7.731, 1.122, 9.407], [3.386, 0.126, 6.726], [2.168, 2.128, 10.35], [0.317, 5.02, 9.621], [2.026, 5.938, 5.889], [8.449, 10.342, 11.651], [4.98, 10.218, 11.376], [6.724, 3.669, 8.978], [6.88, 1.986, 5.032], [7.811, 8.13, 5.267], [4.512, 8.522, 8.713], [0.859, 4.606, 8.184], [0.299, 3.041, 12.1], [1.765, 2.493, 11.882], [1.22, 8.806, 6.378], [0.647, 6.218, 10.634], [4.896, 5.152, 10.262], [9.922, 4.499, 5.642], [8.8, 5.603, 5.246], [1.813, 5.718, 7.49], [5.887, 7.891, 8.194], [7.653, 6.596, 13.712], [2.929, 3.449, 12.514], [6.102, 9.428, 12.269], [4.932, 5.23, 7.645], [3.539, 5.602, 5.423], [1.854, 9.933, 10.229], [1.816, 0.982, 12.606], [0.9, 5.006, 5.125], [4.921, 9.673, 9.828], [0.699, 9.132, 9.439], [7.812, 8.672, 9.806], [8.209, 7.999, 12.972], [4.967, 3.49, 5.731], [1.839, 7.519, 5.636], [7.752, 10.199, 14.308], [8.409, 1.913, 5.608], [7.998, 6.759, 7.483], [3.024, 1.074, 7.969], [7.178, 5.808, 22.262], [8.29, 4.058, 21.971], [4.548, 9.005, 17.855], [11.011, 0.556, 21.774], [9.048, 10.609, 18.585], [8.621, 2.309, 23.785], [3.865, 1.859, 16.823], [5.812, 2.306, 23.737], [11.01, 4.051, 21.77], [4.514, 0.555, 23.36], [3.054, 9.713, 16.262], [3.042, 0.555, 21.968], [8.292, 0.56, 21.972], [10.804, 0.625, 19.576], [1.927, 2.305, 22.251], [7.628, 5.221, 17.497], [1.928, 9.305, 22.253], [3.37, 9.306, 23.783], [3.369, 2.308, 23.776], [9.766, 4.056, 23.358], [1.928, 5.804, 22.252], [9.446, 5.945, 16.961], [9.604, 7.376, 19.282], [6.556, 10.133, 17.174], [7.179, 9.31, 22.26], [7.132, 2.66, 13.862], [1.071, 7.533, 19.384], [6.774, 2.322, 17.628], [5.762, 0.558, 21.777], [3.329, 1.616, 18.811], [0.882, 4.01, 19.701], [9.766, 0.558, 23.36], [8.623, 5.807, 23.788], [3.637, 3.966, 16.847], [11.064, 2.306, 23.73], [5.813, 5.807, 23.736], [3.04, 7.555, 21.97], [7.176, 2.309, 22.261], [7.197, 2.262, 20.1], [4.734, 10.712, 19.012], [4.515, 7.555, 23.362], [4.512, 4.055, 23.36], [7.005, 0.552, 18.98], [11.009, 7.554, 21.77], [5.812, 9.305, 23.733], [4.419, 3.288, 18.95], [3.369, 5.805, 23.782], [0.656, 7.162, 17.288], [6.428, 6.823, 14.685], [9.768, 7.556, 23.361], [8.622, 9.312, 23.787], [8.082, 7.64, 17.174], [10.795, 2.878, 16.965], [10.257, 4.84, 18.343], [5.761, 7.556, 21.777], [11.064, 5.804, 23.726], [5.761, 4.056, 21.778], [3.041, 4.057, 21.965], [11.064, 9.301, 23.729], [7.173, 5.74, 20.11], [1.338, 9.404, 20.05], [4.08, 1.15, 14.32], [4.455, 4.062, 14.848], [2.346, 7.713, 16.263], [1.763, 5.791, 20.096], [8.29, 7.559, 21.977], [6.199, 6.66, 16.656], [7.677, 7.556, 19.416], [9.706, 4.133, 15.918], [7.224, 9.363, 20.097], [5.84, 7.641, 18.457], [8.999, 6.391, 14.732], [7.524, 5.295, 12.792], [2.74, 5.657, 16.13], [10.556, 1.205, 15.858], [0.233, 7.461, 13.607], [4.524, 7.721, 16.264], [0.891, 5.342, 13.971], [9.291, 3.872, 13.569], [6.092, 1.361, 15.478], [1.599, 0.817, 18.005], [1.85, 2.158, 20.19], [5.196, 5.072, 17.387], [0.988, 9.052, 12.458], [4.285, 6.239, 12.376], [6.485, 3.961, 18.978], [2.952, 5.238, 13.936], [2.02, 3.545, 18.042], [2.863, 8.022, 18.316], [5.556, 3.318, 12.476], [1.936, 3.031, 15.537], [10.148, 2.467, 18.915], [2.354, 0.943, 15.284], [9.026, 9.73, 16.35], [2.367, 7.364, 14.19], [0.435, 8.708, 15.271]]}, "run_times": ["melt and quench of 2 cells with the learned potential PET-MAD, 64 runs (168 atoms): 1,933 to 6,230 s each on 4 vCPUs (AMD EPYC, Intel Xeon).", "r²SCAN relaxation, 128 runs (168 atoms): 371 to 2,107 s each on 16 vCPUs (AMD EPYC, Intel Xeon).", "HSE06 single point, 4 runs (168 atoms): 621 to 896 s each on 16 vCPUs (AMD EPYC, Intel Xeon)."]}